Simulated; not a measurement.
{"material": "amorphous Ca₂Ga₂O₅ on Si", "family": "amorphous insulators on silicon, germanium and other cubic channels", "design": {"channel": "Si", "host": "Ga", "guest": "Ca", "share": 0.5, "nitrogen": 0}, "what": "one cell of amorphous Ca₂Ga₂O₅", "formula": "Ca26Ga26O65", "method": "Quenched from the melt with the learned potential PET-MAD, which also gave the vibrations, and relaxed with its cell in r²SCAN (our DFT code). The gap with vibrations is from one snapshot, so its difference from the gap at rest is noisy. A gap is at Γ. It passes over one filled level for every 20 anions, and up to as many empty ones that are spread over fewer than ten atoms. The optical permittivity is from r²SCAN in VASP.", "check_against_measurements": {"summary": "This method failed its check, against internal photoemission from one group on 12 channels and photoemission from seven groups on silicon. Between channels, a change in the insulator's conduction edge over the channel's valence edge was 0.68 eV off (root mean square), where 0.5 was allowed and predicting no change gives 0.70. A change of insulator was 0.69 eV off for electrons, against 0.64, and 0.87 for holes, against 0.92. Without silica, both were about twice as far off as predicting no change. Against internal photoemission, the conduction edges of insulators other than silica lay 0.5 eV too low on silicon, on average, and 0.5 eV too high on germanium. Barriers for holes were 0.7 eV too high on average, and Al₂O₃'s and HfO₂'s on silicon 0.9 to 2.3 eV too high. Nine of the alloy channels weren't compared, SiGe among them. The channel's gap, which the barrier for electrons subtracts, is unchecked, as are the density, the permittivity and the bonds.", "properties": {}}, "caveats": ["By our own rule, a cell is partly crystallised if its cations' strongest Bragg peak is over half a perfect crystal's. Glassy ones have 0.15 to 0.4 of it, and some lie between.", "The hybrid's gaps of these glasses can miss those of real films by about 2 eV either way. Silica's is 9.9 eV against a measured 8.9 (Afanas'ev and Stesmans, 2000)."], "quench_ps": 14.1, "partly_crystallised": false, "density_g_cm3": 3.748, "optical_permittivity_zz": 3.095, "gap_ev": {"r2scan": 3.318, "hse06": 4.384, "dielectric_dependent_pbe0": 5.809, "dielectric_dependent_pbe0_with_vibrations": 5.579}, "cations": {"Ca": {"anions_around": 5.731, "median_bond_angstrom": 2.381}, "Ga": {"anions_around": 4.077, "median_bond_angstrom": 1.858}}, "largest_force_left_ev_angstrom": 0.019, "structure_from_learned_potential": {"lattice_angstrom": [[12.008, 0.0, 0.0], [0.0, 12.008, 0.0], [0.0, 0.0, 12.008]], "sites_fractional": [["O", 0.1042, 0.0982, 0.7203], ["O", 0.5996, 0.228, 0.6439], ["O", 0.573, 0.5106, 0.1656], ["O", 0.2099, 0.756, 0.3023], ["O", 0.0372, 0.4842, 0.3534], ["O", 0.8512, 0.3438, 0.2518], ["O", 0.0037, 0.7067, 0.9533], ["Ga", 0.0846, 0.8181, 0.6073], ["Ga", 0.3485, 0.5433, 0.1313], ["Ga", 0.1224, 0.8627, 0.3714], ["O", 0.6148, 0.3361, 0.8529], ["O", 0.6259, 0.7572, 0.2432], ["O", 0.2157, 0.7875, 0.0383], ["O", 0.7554, 0.7341, 0.4751], ["Ca", 0.533, 0.3753, 0.0147], ["O", 0.1967, 0.4837, 0.5359], ["Ga", 0.0925, 0.5653, 0.6151], ["Ca", 0.0027, 0.0833, 0.5531], ["Ga", 0.3284, 0.4226, 0.592], ["Ga", 0.702, 0.6761, 0.3437], ["O", 0.9857, 0.4364, 0.9203], ["Ga", 0.7312, 0.0158, 0.4148], ["Ga", 0.4544, 0.0743, 0.0878], ["Ca", 0.5975, 0.6672, 0.0824], ["Ga", 0.6518, 0.354, 0.7074], ["Ga", 0.8898, 0.799, 0.015], ["Ca", 0.65, 0.9152, 0.1293], ["O", 0.3178, 0.0818, 0.6737], ["O", 0.7395, 0.7777, 0.9896], ["Ca", 0.943, 0.3079, 0.0726], ["Ca", 0.2293, 0.4626, 0.8625], ["Ca", 0.723, 0.1625, 0.1837], ["Ga", 0.8801, 0.8268, 0.4882], ["O", 0.3996, 0.7696, 0.8542], ["Ga", 0.2073, 0.3739, 0.1648], ["Ga", 0.8923, 0.4692, 0.3475], ["Ca", 0.0109, 0.2663, 0.8048], ["O", 0.752, 0.979, 0.2696], ["O", 0.4642, 0.1572, 0.421], ["O", 0.1573, 0.6932, 0.5561], ["Ga", 0.8701, 0.0747, 0.003], ["O", 0.3123, 0.1009, 0.1448], ["Ca", 0.3952, 0.241, 0.2683], ["O", 0.8318, 0.3735, 0.4636], ["O", 0.7766, 0.549, 0.2849], ["Ca", 0.4408, 0.735, 0.3126], ["O", 0.6639, 0.7257, 0.7419], ["O", 0.1306, 0.2767, 0.0762], ["O", 0.4727, 0.1858, 0.985], ["Ga", 0.4259, 0.9264, 0.8741], ["Ca", 0.1116, 0.1472, 0.2258], ["Ca", 0.0876, 0.6905, 0.145], ["Ca", 0.5856, 0.8414, 0.6308], ["O", 0.1149, 0.5845, 0.7692], ["O", 0.5866, 0.3511, 0.2965], ["O", 0.1194, 0.9326, 0.5116], ["O", 0.9766, 0.8096, 0.3746], ["Ga", 0.5093, 0.4857, 0.3102], ["O", 0.1192, 0.967, 0.2578], ["O", 0.8079, 0.3584, 0.7198], ["Ca", 0.5125, 0.5936, 0.7902], ["Ca", 0.616, 0.1387, 0.8693], ["O", 0.9207, 0.1243, 0.145], ["O", 0.7231, 0.3482, 0.0746], ["O", 0.6359, 0.5682, 0.9276], ["O", 0.451, 0.4362, 0.4962], ["Ca", 0.2803, 0.9078, 0.1789], ["Ca", 0.8008, 0.6327, 0.6394], ["Ga", 0.4978, 0.0243, 0.3539], ["O", 0.5209, 0.9773, 0.7645], ["O", 0.5473, 0.0836, 0.2111], ["O", 0.2185, 0.2974, 0.2965], ["O", 0.1903, 0.5283, 0.1556], ["Ga", 0.9008, 0.3788, 0.6025], ["O", 0.0028, 0.1827, 0.3887], ["Ca", 0.2738, 0.1858, 0.9741], ["O", 0.9494, 0.5243, 0.5961], ["Ga", 0.9897, 0.58, 0.8667], ["O", 0.8927, 0.2011, 0.9221], ["O", 0.2754, 0.2814, 0.5726], ["Ga", 0.8681, 0.2451, 0.3738], ["O", 0.8455, 0.9763, 0.5076], ["O", 0.4096, 0.9125, 0.3134], ["O", 0.5769, 0.5953, 0.4024], ["Ga", 0.5274, 0.5615, 0.5464], ["O", 0.3722, 0.546, 0.2921], ["Ga", 0.34, 0.7176, 0.9878], ["O", 0.3514, 0.5623, 0.9662], ["O", 0.9231, 0.7764, 0.1571], ["Ca", 0.1077, 0.8637, 0.9134], ["O", 0.4744, 0.9345, 0.0233], ["Ca", 0.6025, 0.2837, 0.4665], ["O", 0.4658, 0.6898, 0.6017], ["O", 0.6279, 0.4994, 0.647], ["O", 0.9381, 0.7822, 0.6246], ["O", 0.0118, 0.2765, 0.6121], ["O", 0.2101, 0.2827, 0.821], ["O", 0.3614, 0.381, 0.1172], ["Ca", 0.7795, 0.4224, 0.9011], ["Ca", 0.2963, 0.6951, 0.6909], ["Ga", 0.7027, 0.4233, 0.2056], ["Ca", 0.4811, 0.0961, 0.6033], ["O", 0.8443, 0.5973, 0.821], ["Ca", 0.9306, 0.941, 0.2347], ["O", 0.7378, 0.1704, 0.3914], ["O", 0.2783, 0.9908, 0.8879], ["Ga", 0.2247, 0.2051, 0.6908], ["O", 0.9429, 0.9402, 0.973], ["O", 0.7164, 0.0594, 0.0185], ["Ga", 0.2189, 0.9944, 0.7434], ["Ga", 0.7258, 0.6816, 0.8709], ["Ca", 0.1215, 0.3275, 0.4533], ["O", 0.1715, 0.849, 0.7329], ["O", 0.4127, 0.6952, 0.1244], ["Ca", 0.1958, 0.5821, 0.3705], ["O", 0.5936, 0.9748, 0.4754], ["O", 0.3533, 0.5039, 0.72]]}, "structure_after_r2scan": {"lattice_angstrom": [[11.756, 0.098, 0.438], [0.098, 11.959, -0.129], [0.438, -0.129, 12.293]], "sites_fractional": [["O", 0.094, 0.0974, 0.7011], ["O", 0.5889, 0.2322, 0.6507], ["O", 0.5716, 0.5134, 0.185], ["O", 0.2625, 0.7795, 0.3227], ["O", 0.0378, 0.4725, 0.3551], ["O", 0.8478, 0.3273, 0.2557], ["O", 0.9975, 0.6954, 0.9739], ["Ga", 0.0824, 0.8191, 0.6061], ["Ga", 0.3522, 0.5586, 0.1744], ["Ga", 0.139, 0.8661, 0.3675], ["O", 0.6111, 0.3392, 0.8582], ["O", 0.6368, 0.7574, 0.248], ["O", 0.2115, 0.7763, 0.0481], ["O", 0.7865, 0.7007, 0.4578], ["Ca", 0.52, 0.39, 0.0164], ["O", 0.1964, 0.4781, 0.5311], ["Ga", 0.0946, 0.5599, 0.6234], ["Ca", 0.9913, 0.0795, 0.537], ["Ga", 0.3278, 0.4171, 0.5824], ["Ga", 0.7118, 0.6708, 0.3373], ["O", 0.9798, 0.432, 0.9162], ["Ga", 0.7256, 0.0052, 0.4315], ["Ga", 0.4323, 0.0963, 0.0775], ["Ca", 0.6049, 0.6614, 0.0953], ["Ga", 0.6481, 0.3529, 0.7137], ["Ga", 0.8827, 0.8018, 0.0239], ["Ca", 0.6281, 0.9172, 0.1234], ["O", 0.314, 0.0647, 0.6582], ["O", 0.7325, 0.7782, 0.9961], ["Ca", 0.9459, 0.3062, 0.064], ["Ca", 0.2307, 0.4512, 0.8537], ["Ca", 0.7155, 0.1783, 0.165], ["Ga", 0.9066, 0.7948, 0.4575], ["O", 0.3865, 0.7733, 0.8588], ["Ga", 0.2102, 0.3843, 0.1742], ["Ga", 0.8915, 0.4595, 0.3433], ["Ca", 0.0001, 0.2635, 0.7854], ["O", 0.6903, 0.018, 0.2835], ["O", 0.4958, 0.1526, 0.419], ["O", 0.1607, 0.6889, 0.5667], ["Ga", 0.8697, 0.0677, 0.9967], ["O", 0.2812, 0.0868, 0.1186], ["Ca", 0.411, 0.2685, 0.297], ["O", 0.8254, 0.375, 0.4639], ["O", 0.7885, 0.5428, 0.27], ["Ca", 0.4511, 0.7595, 0.3391], ["O", 0.6591, 0.7224, 0.7545], ["O", 0.1368, 0.2973, 0.0782], ["O", 0.4449, 0.2002, 0.9699], ["Ga", 0.41, 0.9294, 0.8804], ["Ca", 0.1231, 0.146, 0.2161], ["Ca", 0.0677, 0.6991, 0.1617], ["Ca", 0.5705, 0.8418, 0.662], ["O", 0.1165, 0.5813, 0.7725], ["O", 0.5971, 0.356, 0.3112], ["O", 0.1138, 0.9291, 0.5061], ["O", 0.0294, 0.7508, 0.3633], ["Ga", 0.5123, 0.4941, 0.3346], ["O", 0.1152, 0.9579, 0.254], ["O", 0.8075, 0.3519, 0.7202], ["Ca", 0.5069, 0.586, 0.7995], ["Ca", 0.5988, 0.1404, 0.8646], ["O", 0.9125, 0.1175, 0.137], ["O", 0.7289, 0.3536, 0.0746], ["O", 0.6325, 0.5673, 0.935], ["O", 0.4614, 0.4368, 0.4904], ["Ca", 0.2972, 0.8993, 0.1679], ["Ca", 0.8027, 0.6404, 0.6402], ["Ga", 0.5296, 0.0483, 0.313], ["O", 0.5118, 0.9869, 0.7771], ["O", 0.5204, 0.143, 0.1871], ["O", 0.2243, 0.2914, 0.2906], ["O", 0.192, 0.5435, 0.1817], ["Ga", 0.8963, 0.3787, 0.5959], ["O", 0.009, 0.1754, 0.3769], ["Ca", 0.2498, 0.1788, 0.9568], ["O", 0.9506, 0.5215, 0.603], ["Ga", 0.9872, 0.5781, 0.874], ["O", 0.9067, 0.1924, 0.9217], ["O", 0.284, 0.2727, 0.556], ["Ga", 0.8696, 0.2377, 0.3769], ["O", 0.8713, 0.9433, 0.4309], ["O", 0.4599, 0.9282, 0.2614], ["O", 0.5851, 0.6035, 0.4149], ["Ga", 0.5307, 0.5616, 0.5563], ["O", 0.3754, 0.5674, 0.3226], ["Ga", 0.3361, 0.6973, 0.9878], ["O", 0.3579, 0.5529, 0.9376], ["O", 0.9031, 0.8031, 0.1668], ["Ca", 0.1146, 0.8513, 0.9202], ["O", 0.4626, 0.9493, 0.0198], ["Ca", 0.6212, 0.2889, 0.478], ["O", 0.4652, 0.6889, 0.6168], ["O", 0.6284, 0.4953, 0.6494], ["O", 0.9311, 0.7889, 0.6058], ["O", 0.0065, 0.2709, 0.595], ["O", 0.2022, 0.2739, 0.8014], ["O", 0.3705, 0.4038, 0.144], ["Ca", 0.7765, 0.4245, 0.9003], ["Ca", 0.2898, 0.6894, 0.7026], ["Ga", 0.7027, 0.4241, 0.2073], ["Ca", 0.4894, 0.0896, 0.5972], ["O", 0.8482, 0.6037, 0.8198], ["Ca", 0.9222, 0.9658, 0.2458], ["O", 0.7644, 0.1546, 0.4525], ["O", 0.257, 0.9916, 0.8801], ["Ga", 0.2245, 0.1956, 0.6708], ["O", 0.9414, 0.9312, 0.9611], ["O", 0.7107, 0.0607, 0.0174], ["Ga", 0.2042, 0.9936, 0.7389], ["Ga", 0.7216, 0.683, 0.8769], ["Ca", 0.1229, 0.3251, 0.4459], ["O", 0.1563, 0.8485, 0.732], ["O", 0.4141, 0.6893, 0.1172], ["Ca", 0.1792, 0.6057, 0.3842], ["O", 0.6114, 0.9522, 0.5196], ["O", 0.3531, 0.495, 0.7072]]}, "run_times": ["r²SCAN and HSE06 on the channel's crystal in our DFT code (8 atoms): 26 s on 16 vCPUs (Intel Xeon).", "melt, quench and vibrations of the glass with PET-MAD, 6 runs (117 atoms): 2,626 to 3,286 s each on 4 vCPUs (AMD EPYC).", "r²SCAN relaxation of the glass in our DFT code, 6 runs (117 atoms): 103 to 549 s each on 16 vCPUs (AMD EPYC, Intel Xeon).", "levels of the glass in our DFT code, once with HSE06 and twice with dielectric-dependent PBE0, 6 runs (117 atoms): 407 to 944 s each on 16 vCPUs (AMD EPYC, Intel Xeon).", "melt and quench of the insulator on the channel with PET-MAD, 10 runs (230 atoms): 613 to 1,290 s each on 16 vCPUs (AMD EPYC, Intel Xeon).", "r²SCAN relaxation of the stack in our DFT code, 10 runs (230 atoms): 134 to 285 s each on 16 vCPUs (AMD EPYC, Intel Xeon)."]}